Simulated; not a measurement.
{"formula": "Li2Tl2USe4", "space_group": "C2/m", "property": "band gap", "method": {"name": "HSE06, without phonons or spin–orbit coupling", "program": "dft", "known_error": "We have no test on such magnets, and in our tests on four magnetic dioxides of actinides HSE06 missed the measured gap by 0.3 eV on average."}, "notes": ["The least direct gap is taken within one spin.", "HSE06's band edges were sought on its k-mesh, at points where the ground state's bands lie at or near their edges, and where its own levels pointed to a narrower gap. So a place that symmetry doesn't fix is usually taken from those bands, and is only rough.", "Spin–orbit coupling, which is left out, splits a partly filled f shell, and may change this gap markedly.", "Coordinates of k are in the reciprocal axes of the conventional cell.", "The remaining notes are on the crystal's structure and ground state.", "A partly filled 5f shell has several states in r²SCAN, and a calculation can end in one that is up to 0.1 eV per atom above the lowest, with another gap and another ranking of the magnetic orders.", "The ground state's moments on uranium are the spins alone, without the orbital moments that spin–orbit coupling brings. The real moments on uranium, and their order, may be quite different, or they may vanish.", "r²SCAN puts the filled 5f levels of uranium too high and the empty ones too low, so the real gap may be much wider than r²SCAN's.", "r²SCAN+rVV10 can choose the wrong magnetic order, or give one to a crystal that really has none."], "caution": "The crystal's structure or ground state is in some doubt; see the notes after the results.", "structure": {"cell": {"a": 14.113, "b": 4.283, "c": 9.568, "beta": 126.77}, "sites": [["Li", "4i", 0.3064, 0, 0.6319], ["Tl", "4i", 0.3856, 0, 0.2835], ["U", "2a", 0, 0, 0], ["Se", "4i", 0.0892, 0, 0.3537], ["Se", "4i", 0.3408, 0, 0.9268]], "relaxed_in": "r²SCAN+rVV10", "starting_structure": "a calculated one, made by putting other elements into a structure from the Materials Project or the Crystallography Open Database and relaxing it with the learned potential PET-OMat"}, "values": {"band_gap_eV": 2.11, "gap_type": "indirect", "valence_top_at": "Γ", "conduction_bottom_at": "zone-boundary point k = (0.5, 0.5, 0)", "least_direct_gap_eV": 2.49, "least_direct_gap_at": "near k = (0.99, 0.36, −0.49)", "band_gap_with_spin_orbit_eV": null}, "ground_state": {"method": "r²SCAN+rVV10", "program": "dft", "energy_above_hull_meV_per_atom": 0, "band_gap_eV": 0.57, "band_gap_with_spin_orbit_eV": 0.49, "magnetic_order": "ferromagnetic", "kind_of_order_is_decided_in_this_method": false}, "notes_on_the_results": {"notes": ["Both edges belong to the majority spin.", "HSE06 with spin–orbit coupling isn't set up here for magnets. The change that the coupling makes in r²SCAN+rVV10 would leave a gap of 2.03 eV, but what it does to this partly filled shell there needn't hold in HSE06.", "The remaining notes are on the crystal's structure and ground state.", "The magnetic order is undecided, since the lowest states are too close to rank with confidence.", "The gap depends on the order: in r²SCAN+rVV10 and on the same k-points, another state, with opposed spins and no net moment, has a gap that is 0.07 eV wider."]}, "run_times": {"this_property": ["HSE06 single point with band energies (9 atoms, 36 k-points, bands at 5 k-points, spin-polarised): 5.4 min on 16 vCPUs (Intel Xeon).", "PBEsol+U single point, 2 runs (9 atoms, 16 k-points, spin-polarised): 17 to 32 s each on 4 vCPUs (Intel Xeon).", "PBEsol+U search for the lowest filling of the orbitals (9 atoms, 16 k-points, spin-polarised, light settings): 5.3 min on 4 vCPUs (Intel Xeon).", "HSE06 single point with band energies, with its SCF unconverged, 2 runs (9 atoms, 36 k-points, bands at 5 k-points, spin-polarised): 67 s to 2.2 min each on 16 vCPUs (Intel Xeon).", "Together these used 2.7 vCPU-hours."]}}